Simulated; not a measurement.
{"defect": "a regular Si atom, as a place where a carrier may trap itself", "place": "2.3 Å into the amorphous SiO₂ from interface 2, Si(001) under SiO₂", "stack": "SiO₂ on Si(001)", "series": ["regular sites of one stack as traps, in a stack of SiO₂ on Si(001)"], "model": "The clean cell has 258 atoms and is 12.2 × 12.2 Å in the plane. It repeats 18 Å of Si and 12 Å of amorphous SiO₂, with no vacuum. In the plane the Si has r²SCAN's lattice constant (a = 5.444 Å). The film is one small, fully bonded network of about 2.3 g/cm³, which stands in for the glass. The channel's atoms with one, two and three bonds to O number 2, 6 and 2 at interface 1, and 4, 5 and 2 at interface 2. The cell is one of 48 networks that were annealed by switching bonds under a model of springs, with six H atoms on chosen sorts of site. The learned potential PET-MAD relaxed the lowest, and r²SCAN chose among eight for a low energy, a clean gap, a small field in the channel and a usual density. The cell was aged until 47 anneals and pushes with PET-MAD proposed nothing that r²SCAN put 0.01 eV lower. r²SCAN then relaxed its atoms and its period. A real interface has many local structures, and this is only one.", "method": "Plane-wave PAW DFT in our DFT code, with waves that fade out about a cutoff of 510 eV and end at 561, the one k-point (¼, ¼, ¼) and 0.01 eV of Gaussian smearing. The meta-GGA r²SCAN and the screened hybrid HSE06 each relaxed all the atoms, at a fixed lattice. The learned potential PET-MAD, which knows no charge, relaxed 40 starts near this site and proposed 8 forms. Rough neutral single points, and then the relaxed states' orbitals, suggested which charges could be stable with the Fermi level between about -1.6 and 2.7 eV on HSE06's scale below. No charge past ±4 was tried, nor past ±2 in a cell that differs from the clean one only by an O atom or an added H. r²SCAN relaxed the likeliest forms, and some that were built by rule, with the charge 0 or −1. In each charge that it held, it also relaxed any new form among the lowest two that another learned potential found from those forms and 32 or more distortions. That search had two rounds, whose starts and forms are counted together, repeats included. The second had more and other distortions, and handed up to twice as many forms to r²SCAN. HSE06 relaxed the lowest of them and further starts, with the charge 0 or −1. Each charge's lowest state was then solved again, in every functional, with a free spin and a search for lower electronic states. A charge counts only if it stays at the defect. Its periodic images are removed by this study's own solution of Komsa and Pasquarello's model, with a Gaussian charge and a fitted dipole between layers of calculated permittivity, lined up at the far atoms. As a check, HSE06 relaxed each state again in a cell of twice the area, without that search. A layer's band edges are calculated apart, in the same functional on a k-mesh, and lined up by the potential at its inner atoms. They are the bulk material's, and lack a thin layer's confinement, though a monolayer's are those of the lone sheet. A crystal's have r²SCAN's shift from spin–orbit coupling, which nothing else has, and a glass's lie in the tails of its bands. No energy has vibrations or temperature.", "known_errors": "Against 10 measured levels of dangling bonds at Si and SiC under SiO₂, HSE06 was 0.58 eV off on average (28% of the gap). That failed our check, as it did no better between like cases than predicting no change. On Si its +1/0 levels were on average 0.31 eV too low (28%), and its 0/−1 levels 0.13 eV too high (12%). On SiC those of a C adatom over a second-layer C, which may not be the measured centre, were 2.01 eV too high (62%). Against 46 measured levels of main-group defects in bulk crystals, placed in the middle of such stacks' channels, HSE06 gave a value for 43, and was 0.13 eV off on average (7% of the gap). That missed our marks, but beat predicting no change between like cases. Against 24 measured levels of transition metals placed likewise, HSE06 was 0.18 eV off on average (13% of the gap). That passed our check. Against 9 measured levels in insulators, which are less surely assigned, HSE06 gave a value for 7, and was 0.54 eV off on average (8% of the insulator's calculated gap), mostly too low. That missed our marks, but beat predicting no change between like cases. Against 36 measured valence offsets at insulators, HSE06 was 0.73 eV off on average (36% of their size), mostly too low. That missed our marks, but beat predicting no change between like cases. HSE06's isotropic hyperfine couplings were a median of 22% from 9 measured ones. That missed our marks, but beat predicting no change between like cases. This stack's HSE06 barrier for holes from Si into amorphous SiO₂, as a mean over its interfaces, is 0.74 eV (17%) under the median of 4 laboratories' measurements. This stack's HSE06 barrier for electrons from the valence edge of Si into amorphous SiO₂, as a mean over its interfaces, is 0.49 eV (12%) under the median of 2 laboratories' measurements. A 4×4 k-mesh moved r²SCAN's formation energies of seven defects by up to 0.03 eV (about 1%) in a stack on Si that is 12 Å wide, and a Si vacancy's by 0.18 eV (about 5%) in one of 11 Å. The search for forms had one round unless the method says two, and it can miss a lower one, above all in a glass. After one round, a harder search put some charge over 0.1 eV lower in r²SCAN in 18 of 70 random defects, by 0.55 eV on average (19% of those formation energies) and up to 1.3. After two, a third round did so in 8 of 50 others, by 0.47 eV on average (23% of those formation energies) and up to 1.0. A state with fewer than two unpaired electrons had our DFT code's light search for lower electronic states, and its standard one lowered none of 180 such states. In 139 defects, VASP's r²SCAN levels on the same structures differed by 0.02 eV on average (0.8% of the first layer's HSE06 gap).", "notes": ["The clean stack has this site as it stands, so the formation energies are only those of charging or reshaping it.", "None of the other charges that were tried gave HSE06 a deep level in that range. This cell can't show a shallow level.", "The defect may have further levels in its own layer's wider gap, since a charge whose orbital lies in the bands of Si can't be kept on it here."], "conventions": "Edges, levels and orbitals count from each functional's own valence edge of Si, where that layer comes nearest to the defect. A formation energy has the Fermi level there. Atoms keep their numbers in the clean stack. The near atoms' places count from the defect's centre, with z across the layers. Each is at its periodic image nearest that, so a bond may cross the cell's edge. An IAO charge is an atom's charge in our DFT code's intrinsic atomic orbitals.", "the_site_in_the_clean_stack_in_HSE06": {"atoms": [{"atom": "Si171", "bonds_angstrom": ["O 1.620", "O 1.623", "O 1.639", "O 1.646"], "bond_angles_degrees": [100.3, 105.2, 105.6, 111.6, 113.4, 120.8], "iao_charge": 1.83}]}, "band_edges_eV": {"HSE06": {"Si": {"valence": 0.0, "conduction": 1.13}, "amorphous SiO₂": {"valence": -3.82, "conduction": 3.65}}, "HISS": {"Si": {"valence": 0.0, "conduction": 1.41}, "amorphous SiO₂": {"valence": -4.33, "conduction": 4.21}}, "TASK": {"Si": {"valence": 0.0, "conduction": 1.0}, "amorphous SiO₂": {"valence": -3.62, "conduction": 4.88}}, "r²SCAN": {"Si": {"valence": 0.0, "conduction": 0.76}, "amorphous SiO₂": {"valence": -3.23, "conduction": 3.13}}, "G₀W₀ from HSE06, in the bulk crystal, on HSE06's scale, with no like correction to the defect's levels": {"known_error": "G₀W₀'s edges aren't shown to be better than the hybrids'. It has no vertex terms or vibrations, its gap of Si is 1.41 eV, or 26% over the 1.12 measured at room temperature, and a start from r²SCAN made seven crystals' gaps 6 to 15% narrower.", "Si": {"valence": -0.55, "conduction": 0.86}}}, "lowest held charges as the Fermi level rises through the gap of Si": {"HSE06": ["0"], "HISS": ["0"], "TASK": ["0"], "r²SCAN": ["0"]}, "charge_states": [{"charge": "0", "formation_energy_eV": {"HSE06": 0.0, "HISS": 0.0, "r²SCAN": 0.0}, "in_HSE06": {"net_spin_moment_mu_B": 0, "atoms": [{"atom": "Si171", "bonds_angstrom": {"O234": 1.62, "O242": 1.623, "O227": 1.64, "O233": 1.646}, "bond_angles_degrees": [100.3, 105.2, 105.6, 111.6, 113.4, 120.8], "iao_charge": 1.83, "iao_charge_in_the_clean_stack": 1.83}], "largest_move_of_a_host_atom_angstrom": {"within 5 Å": 0.0, "beyond": 0.0}, "included_correction_for_periodic_images_eV": 0.0, "near_atoms_angstrom": {"Si171": [0.0, 0.0, 0.0], "O234": [-0.28, -0.71, 1.43], "O242": [1.35, -0.53, -0.73], "O227": [0.19, 1.62, 0.16], "O233": [-1.24, -0.62, -0.88], "Si147": [1.52, -1.82, -1.71], "Si168": [-1.34, -1.94, -1.85], "Si3": [0.41, -0.87, 2.9], "Si173": [0.92, 3.08, 0.33], "O249": [0.13, -2.1, -2.5], "O257": [1.96, -0.42, 2.58], "H137": [-1.73, 2.35, 1.69], "O240": [1.74, -3.09, -0.74], "O236": [2.12, 3.3, -0.71], "O224": [-1.81, -3.36, -1.18], "O214": [-1.64, 2.4, -2.77], "O178": [1.61, 3.25, 1.79]}}, "change of HSE06's formation energy in a cell of twice the area, eV": 0.0}], "charges_tried_and_not_held": {"HSE06": {"−1": "an electron lay in the stack's own empty states, wholly or in part"}, "r²SCAN": {"−1": "an electron lay in the stack's own empty states, wholly or in part"}}, "run_times": ["r²SCAN relaxation in our DFT code (258 atoms): 66 s on 16 vCPUs (AMD EPYC).", "search of the defect's forms with the learned potential PET-MAD, 2 runs (258 atoms): 219 to 225 s each on 16 vCPUs (AMD EPYC, Intel Xeon).", "r²SCAN single point with a search for lower states in our DFT code (258 atoms): 119 s on 16 vCPUs (AMD EPYC).", "r²SCAN rough single points on the proposed forms in our DFT code, 2 runs (258 atoms): 139 to 251 s each on 16 vCPUs (AMD EPYC 9755, Intel Xeon Platinum 8175M).", "r²SCAN relaxation in our DFT code, 3 runs (258 atoms): 10 to 20 s each on one H100.", "relaxations with a learned potential, and not DFT, 2 runs (258 atoms): 7 to 18 s each on one shared H100.", "r²SCAN single point with a search for lower states in our DFT code (258 atoms): 11 s on one H100.", "HSE06 relaxation in our DFT code, 4 runs (258 to 516 atoms): 15 to 51 s each on one H100.", "HSE06 single point with a search for lower states in our DFT code (258 atoms): 34 s on one H200.", "HSE06 single point with a search for lower states in our DFT code (258 atoms): 34 s on one H100.", "HISS single point with a search for lower states in our DFT code (258 atoms): 49 s on one H100.", "HISS single point with a search for lower states in our DFT code (258 atoms): 60 s on one H200.", "TASK single point with a search for lower states in our DFT code (258 atoms): 12 s on one H100.", "TASK single point with a search for lower states in our DFT code (258 atoms): 103 s on 16 vCPUs (AMD EPYC).", "HSE06 relaxation in our DFT code (516 atoms): 35 s on one H200."]}